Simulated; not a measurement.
{"formula": "AsP3", "space_group": "Cm", "property": "relaxed structure and formation energy", "method": {"name": "r²SCAN+rVV10", "program": "dft", "known_error": "On layered crystals in our tests, it missed measured formation enthalpies by 0.08 eV per atom and volumes by 1.9% on average. Its competing phases and elements may have used any of our builds. Put on one zero, their energies agreed within 0.13 meV per atom in nine of ten, but about one magnetic run in fifty ended in another state."}, "notes": ["A learned potential took the relaxation's first steps, and DFT finished it. No distortion of lower symmetry was looked for, except any that an order of spins or orbitals brings, so the crystal may be unstable against one.", "The hull is built from a list of measured and predicted phases of these elements, in the same method. Most of those were relaxed by a learned potential and then loosely by DFT, which in a few left the potential's cell as it was.", "A label such as P1 counts that element's sites, in the structure's order.", "The formation energy is relative to grey As and black P (measured enthalpies usually start from red P or else from white P, which lies higher).", "Our list of phases has no other structure of this formula, so none was compared."], "caution": "Some of these results are doubtful; see the notes after them.", "values": {"formation_energy_eV_per_atom": 0.061, "energy_above_hull_meV_per_atom": 61, "cohesive_energy_eV_per_atom": 3.36, "band_gap_eV": 0.14, "gap_is_direct": false, "least_direct_gap_eV": 0.33, "density_g_per_cm3": 3.08, "volume_Å3_per_atom": 22.62, "magnetic_order": "none", "dimensions_of_bonding": 2, "is_polar": true, "nearest_neighbours_Å": {"P–P": 2.24, "As–P": 2.36}, "neighbours": {"As": "3 P (2 at 2.36 and 1 at 2.38 Å)", "P1": "2 P at 2.27 Å and 1 As at 2.38 Å", "P2": "3 P (1 at 2.24 and 2 at 2.27 Å)", "P3": "1 P at 2.24 Å and 2 As at 2.36 Å"}, "lowest_mixture_of_other_formulas": [{"formula": "P", "share_of_atoms": 0.75}, {"formula": "As", "share_of_atoms": 0.25}], "energy_above_that_mixture_meV_per_atom": 61}, "structure": {"cell": {"a": 10.968, "b": 3.35, "c": 5.804, "beta": 121.92}, "sites": [["As", "2a", 0, 0, 0], ["P", "2a", 0.1423, 0, 0.8021], ["P", "2a", 0.5143, 0, 0.5098], ["P", "2a", 0.6437, 0, 0.3128]], "relaxed_in": "r²SCAN+rVV10", "before_relaxation": {"source": "a calculated one from the Alexandria database", "space_group": "Cm", "cell": {"a": 12.494, "b": 3.365, "c": 5.83, "beta": 117.79}, "sites": [["As", "2a", 0, 0, 0], ["P", "2a", 0.1222, 0, 0.7818], ["P", "2a", 0.5133, 0, 0.5097], ["P", "2a", 0.6227, 0, 0.2931]]}}, "notes_on_the_results": {"notes": ["With a gap as narrow as this crystal's, r²SCAN+rVV10 can put the wrong valley lowest, as it does in Ge.", "Through its 3 P, As shares corners with 2 As (As–P–As 91°).", "The strongest bonds, judged by their lengths, form layers, and the shortest contact between those is As–P at 3.83 Å.", "No moments survive from a start with parallel spins.", "The band gap is indirect, from the zone-boundary point k = (1, 0, 0) to a point near k = (0.52, 0, 0.26). The least direct gap lies at a point near k = (0.71, 0, 0.22). Here k is in the reciprocal axes of the conventional cell.", "In r²SCAN+rVV10, a gap as narrow as this crystal's is often half the real one, or less."]}, "run_times": {"relaxation_and_ground_state": ["The learned potential PET-MAD, first guess at the structure, which DFT may not use (4 atoms): 11 s on 4 vCPUs (Intel Xeon).", "r²SCAN+rVV10 single point, 3 runs (4 atoms): from 6 s (135 k-points, light settings) to 13 s (96 k-points, spin-polarised) on 4 vCPUs (AMD EPYC), summing to 26 s.", "r²SCAN+rVV10 relaxation, 2 runs (4 atoms): 18 s (96 k-points, 9 steps) and 23 s (225 k-points, 7 steps) on 4 vCPUs (AMD EPYC).", "r²SCAN+rVV10 relaxation (4 atoms, 432 k-points, 3 steps): 5 s on 16 vCPUs (AMD EPYC).", "r²SCAN+rVV10 single point with band energies (4 atoms, 270 k-points, bands at 387 k-points): 10 s on 16 vCPUs (AMD EPYC).", "r²SCAN+rVV10 single point with band energies, 4 runs (4 atoms, 270 k-points): from 9 s (bands at 10 k-points) to 14 s (bands at 59 k-points) on 4 vCPUs (AMD EPYC), summing to 46 s.", "Together these used 12 vCPU-minutes."]}}